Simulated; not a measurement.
{"material": "ScB₂ on BeTe(001)", "family": "metallic compounds on III–V and II–VI semiconductors", "design": {"semiconductor": "BeTe", "face": "(001)", "contact": "ScB2"}, "name": "ScB₂ on BeTe(001)", "semiconductor": "BeTe", "semiconductor_face": "(001)", "contact": "ScB2", "contact_structure": "relaxed from COD 1510831", "contact_space_group": "P6/mmm", "spin": "none, so any magnetic order is left out", "terminating_element": null, "segregated_element": null, "method": "Periodic cells of alternating semiconductor and contact, each with two interfaces and its own orientation of the contact, which takes the strain. The learned potential PET-MAD chose each cell's endings and arrangement. Our DFT code then relaxed all but the semiconductor's middle in r²SCAN (PAW, 480 eV). A barrier joins r²SCAN's Fermi level to the bulk's HSE06 band edges through the electrostatic potential in that middle, with spin–orbit coupling in the valence edge. It and the interface energy are means of the cell's two interfaces. The interface energy is against the bulk semiconductor and the strained contact, whose strain energy is the learned potential's, at the chemical potentials given, which are in the middle of any range that is left free, and against the pure element for any added atoms. That with no reservoir has each cell at the potentials that favour it least, of those that the two crystals allow. A relaxation has settled once its forces are under 0.12 eV/Å and the next step promises under 0.03 eV, or once they are under 0.35 eV/Å and two steps have gained under 0.03 eV.", "check_against_measurements": {"summary": "This method failed its comparison with measurements on such contacts. Against 47 published barriers of cleanly laid contacts on III–V crystals, nearly all pure metals and two on an antimony-covered face, it was 0.30 eV off (root mean square), and 0.19 eV too low on average. The difference between two contacts on one crystal was 0.22 eV off, which is worse than the 0.17 eV of predicting none, though the difference between two semiconductors under one metal did beat that. These compounds, the ordered alloys and interface energies are unchecked. So these values are this method's, and aren't known to be a real contact's.", "properties": {}}, "notes": ["with one cell, the barrier is that of the arrangement found, and another search could give a different one", "every interface is clean and at 0 K; the search lets the outer 3 to 4 Å of each crystal mix, which for a reactive metal can take up most or all of the contact, as that may be only 11 Å thick", "the search is short and can miss the lowest arrangement, and the barriers have no image lowering or band bending", "the k-mesh is shifted to leave out the zone's centre, so states at a band's very edge aren't sampled; a negative barrier means that the Fermi level lies in the band, and its size is rough", "VASP supplied the band edges' small steps from the k-mesh to the true extrema, and the spin–orbit shift", "the comparison with measurements above has no II–VI crystal; in a separate one, electron barriers on ZnS, ZnTe and CdTe were nearly 0.4 eV too low"], "caution": "Some of these results are doubtful; see the notes after them.", "electron_barrier_eV": 0.7, "hole_barrier_eV": 1.71, "hse06_band_gap_eV": 2.41, "interface_energy_J_per_m2": 0.76, "interface_energy_with_no_reservoir_J_per_m2": 2.23, "values_are": "means over the cells", "cells_without_a_result": 0, "barrier_standard_error_eV": 0.14, "barrier_standard_error_is": "from the 0.14 eV by which such a contact's cells usually scatter", "chemical_potentials_against_the_elements_eV": {"Be": -0.47, "Te": -0.47, "Sc": -1.37, "B": -0.69}, "cells": [{"contact_face": "(0001)", "contact_strains_percent": [4.0, 0.1], "area_angstrom2": 80.1, "formula": "B72Be40Sc45Te45", "electron_barrier_eV": 0.7, "hole_barrier_eV": 1.71, "interface_energy_J_per_m2": 0.76, "k_mesh": [6, 2, 1], "largest_force_eV_per_angstrom": 0.112, "relaxation_settled": true, "thickest_mixed_layer_angstrom": 0.0, "contact_atoms": 117, "contact_atoms_over_3.6_angstrom_from_the_semiconductors": 99, "structure_from_the_learned_potential": {"lattice_angstrom": [[4.002, 4.002, 0.0], [-12.007, 8.005, 0.0], [-0.218, 0.218, 41.269]], "species": ["B", "B", "B", "B", "B", "B", "B", "B", "B", "B", "B", "B", "B", "B", "B", "B", "B", "B", "Sc", "Sc", "Sc", "Sc", "Sc", "Sc", "Sc", "Sc", "Sc", "Te", "Te", "Te", "Te", "Te", "Be", "Be", "Be", "Be", "Be", "Te", "Te", "Te", "Te", "Te", "Be", "Be", "Be", "Be", "Be", "Te", "Te", "Te", "Te", "Te", "Be", "Be", "Be", "Be", "Be", "Te", "Te", "Te", "Te", "Te", "Be", "Be", "Be", "Be", "Be", "Te", "Te", "Te", "Te", "Te", "Be", "Be", "Be", "Be", "Be", "Te", "Te", "Te", "Te", "Te", "Be", "Be", "Be", "Be", "Be", "Te", "Te", "Te", "Te", "Te", "Be", "Be", "Be", "Be", "Be", "Te", "Te", "Te", "Te", "Te", "Be", "Be", "Be", "Be", "Be", "Te", "Te", "Te", "Te", "Te", "Sc", "Sc", "Sc", "Sc", "Sc", "Sc", "Sc", "Sc", "Sc", "B", "B", "B", "B", "B", "B", "B", "B", "B", "B", "B", "B", "B", "B", "B", "B", "B", "B", "Sc", "Sc", "Sc", "Sc", "Sc", "Sc", "Sc", "Sc", "Sc", "B", "B", "B", "B", "B", "B", "B", "B", "B", "B", "B", "B", "B", "B", "B", "B", "B", "B", "Sc", "Sc", "Sc", "Sc", "Sc", "Sc", "Sc", "Sc", "Sc", "B", "B", "B", "B", "B", "B", "B", "B", "B", "B", "B", "B", "B", "B", "B", "B", "B", "B", "Sc", "Sc", "Sc", "Sc", "Sc", "Sc", "Sc", "Sc", "Sc"], "cartesian_positions_angstrom": [[-8.435, 11.082, -15.337], [-3.533, 4.894, -15.336], [0.448, 2.197, -15.34], [-0.411, 5.775, -15.34], [-4.876, 3.533, -15.331], [-11.096, 8.44, -15.33], [-3.989, 6.634, -15.336], [-7.98, 9.343, -15.334], [1.788, 3.536, -15.332], [-2.653, 7.979, -15.328], [1.343, 5.314, -15.329], [-1.751, 4.435, -15.33], [-9.316, 7.997, -15.324], [-1.304, 2.656, -15.328], [-7.117, 5.762, -15.326], [-8.853, 6.214, -15.325], [-6.2, 8.874, -15.314], [-5.767, 7.102, -15.315], [-0.881, 0.819, -13.692], [-5.364, 5.302, -13.687], [-3.081, 3.152, -13.694], [-6.601, 10.677, -13.68], [-9.808, 9.779, -13.64], [-2.168, 6.205, -13.639], [-4.408, 8.365, -13.63], [-7.558, 7.622, -13.629], [0.019, 3.992, -13.628], [-3.985, 6.142, -11.346], [-8.013, 9.877, -11.346], [0.073, 2.082, -11.343], [-0.068, 5.919, -11.345], [-8.011, 6.0, -11.301], [-2.0, 2.001, -9.941], [-5.998, 6.014, -9.883], [-2.015, 6.019, -9.871], [-9.985, 9.99, -9.871], [-6.012, 9.997, -9.874], [2.022, 4.01, -8.524], [-2.014, 3.994, -8.525], [-5.982, 4.013, -8.496], [-10.019, 7.994, -8.493], [-6.002, 8.002, -8.482], [0.002, 4.003, -7.092], [-3.992, 8.011, -7.065], [-3.991, 3.999, -7.059], [-8.011, 7.999, -7.062], [3.996, 4.01, -7.058], [0.002, 2.01, -5.674], [-8.004, 6.001, -5.666], [-8.007, 10.004, -5.672], [0.0, 5.995, -5.675], [-3.997, 6.005, -5.672], [-6.004, 10.006, -4.245], [-2.001, 6.004, -4.245], [-6.004, 6.004, -4.245], [2.001, 2.001, -4.245], [-2.001, 2.001, -4.245], [-10.006, 8.005, -2.83], [-2.001, 8.005, -2.83], [-6.004, 8.005, -2.83], [2.001, 4.002, -2.83], [-2.001, 4.002, -2.83], [-4.002, 8.005, -1.415], [0.0, 4.002, -1.415], [-4.002, 4.002, -1.415], [-8.005, 8.005, -1.415], [4.002, 4.002, -1.415], [-8.005, 6.004, 0.0], [0.0, 6.004, 0.0], [-4.002, 6.004, 0.0], [-8.005, 10.006, 0.0], [0.0, 2.001, 0.0], [-2.001, 6.004, 1.415], [2.001, 2.001, 1.415], [-2.001, 2.001, 1.415], [-6.004, 6.004, 1.415], [-6.004, 10.006, 1.415], [-2.001, 8.005, 2.83], [2.001, 4.002, 2.83], [-2.001, 4.002, 2.83], [-6.004, 8.005, 2.83], [-10.006, 8.005, 2.83], [0.0, 4.002, 4.245], [-8.005, 8.005, 4.245], [4.002, 4.002, 4.245], [-4.002, 4.002, 4.245], [-4.002, 8.005, 4.245], [-0.001, 5.998, 5.67], [-8.015, 10.004, 5.673], [0.008, 2.001, 5.673], [-4.002, 6.002, 5.664], [-8.003, 6.006, 5.669], [-6.011, 10.012, 7.056], [-1.996, 1.994, 7.059], [-5.998, 6.011, 7.061], [-2.007, 5.994, 7.063], [2.0, 2.0, 7.092], [-6.003, 4.001, 8.478], [-5.994, 8.018, 8.491], [-2.013, 3.984, 8.495], [-10.015, 7.982, 8.52], [2.009, 4.019, 8.52], [-7.991, 7.985, 9.869], [-0.015, 4.02, 9.872], [-3.994, 8.012, 9.874], [-4.015, 3.997, 9.881], [-12.009, 8.002, 9.937], [-3.995, 6.008, 11.299], [-8.081, 9.931, 11.338], [0.087, 2.067, 11.341], [-7.87, 6.011, 11.344], [-0.136, 5.988, 11.344], [-9.987, 9.983, 13.625], [-2.352, 6.406, 13.625], [-5.613, 5.552, 13.631], [-0.192, 4.165, 13.641], [-7.767, 7.802, 13.643], [-4.667, 8.596, 13.684], [-6.813, 10.879, 13.691], [-3.292, 3.358, 13.687], [-1.143, 1.073, 13.698], [-5.094, 3.759, 15.314], [-2.865, 8.196, 15.313], [-3.754, 5.111, 15.322], [-11.312, 8.657, 15.325], [-4.203, 6.845, 15.323], [-1.968, 4.648, 15.324], [-9.532, 8.211, 15.328], [-8.652, 11.303, 15.328], [1.574, 3.746, 15.328], [-5.991, 7.309, 15.324], [-1.526, 2.87, 15.328], [-0.625, 5.984, 15.332], [0.237, 2.406, 15.336], [-7.335, 5.972, 15.333], [-6.431, 9.087, 15.33], [-8.195, 9.552, 15.337], [-9.075, 6.428, 15.334], [1.116, 5.528, 15.334], [-1.089, 1.088, 17.117], [-9.982, 9.984, 17.119], [-3.312, 3.317, 17.113], [-0.2, 4.202, 17.118], [-5.536, 5.535, 17.112], [-2.422, 6.428, 17.112], [-7.758, 7.761, 17.118], [-4.646, 8.647, 17.114], [-6.868, 10.875, 17.117], [-8.651, 11.31, 18.869], [-9.541, 8.198, 18.869], [1.132, 5.531, 18.867], [0.243, 2.416, 18.868], [-5.094, 3.751, 18.865], [-1.982, 4.641, 18.866], [-7.317, 5.974, 18.867], [-4.204, 6.863, 18.866], [-6.428, 9.087, 18.868], [-11.31, 8.654, 18.869], [-8.197, 9.543, 18.869], [-1.527, 2.872, 18.867], [1.586, 3.762, 18.868], [-3.751, 5.097, 18.866], [-0.638, 5.986, 18.866], [-5.974, 7.318, 18.867], [-2.861, 8.209, 18.865], [-9.086, 6.429, 18.868], [-1.088, 1.091, 20.636], [-9.982, 9.985, 20.637], [-3.312, 3.315, 20.634], [-0.199, 4.204, 20.635], [-5.536, 5.539, 20.635], [-2.423, 6.428, 20.635], [-7.758, 7.761, 20.637], [-4.646, 8.651, 20.636], [-6.868, 10.874, 20.637], [-8.651, 11.312, 22.401], [-9.54, 8.199, 22.403], [1.132, 5.532, 22.399], [0.242, 2.418, 22.399], [-5.094, 3.753, 22.4], [-1.981, 4.642, 22.399], [-7.318, 5.976, 22.402], [-4.205, 6.866, 22.401], [-6.428, 9.089, 22.403], [-11.311, 8.654, 22.401], [-8.197, 9.544, 22.402], [-1.527, 2.874, 22.399], [1.586, 3.763, 22.4], [-3.751, 5.098, 22.4], [-0.638, 5.987, 22.399], [-5.974, 7.321, 22.403], [-2.862, 8.211, 22.401], [-9.086, 6.431, 22.403], [-1.091, 1.092, 24.154], [-9.983, 9.986, 24.154], [-3.31, 3.318, 24.154], [-0.199, 4.206, 24.152], [-5.539, 5.54, 24.157], [-2.422, 6.43, 24.153], [-7.757, 7.764, 24.16], [-4.648, 8.652, 24.16], [-6.866, 10.877, 24.158]]}, "structure_relaxed_in_r2scan": {"lattice_angstrom": [[4.002, 4.002, 0.0], [-12.007, 8.005, 0.0], [-0.217, 0.217, 41.205]], "species": ["B", "B", "B", "B", "B", "B", "B", "B", "B", "B", "B", "B", "B", "B", "B", "B", "B", "B", "Sc", "Sc", "Sc", "Sc", "Sc", "Sc", "Sc", "Sc", "Sc", "Te", "Te", "Te", "Te", "Te", "Be", "Be", "Be", "Be", "Be", "Te", "Te", "Te", "Te", "Te", "Be", "Be", "Be", "Be", "Be", "Te", "Te", "Te", "Te", "Te", "Be", "Be", "Be", "Be", "Be", "Te", "Te", "Te", "Te", "Te", "Be", "Be", "Be", "Be", "Be", "Te", "Te", "Te", "Te", "Te", "Be", "Be", "Be", "Be", "Be", "Te", "Te", "Te", "Te", "Te", "Be", "Be", "Be", "Be", "Be", "Te", "Te", "Te", "Te", "Te", "Be", "Be", "Be", "Be", "Be", "Te", "Te", "Te", "Te", "Te", "Be", "Be", "Be", "Be", "Be", "Te", "Te", "Te", "Te", "Te", "Sc", "Sc", "Sc", "Sc", "Sc", "Sc", "Sc", "Sc", "Sc", "B", "B", "B", "B", "B", "B", "B", "B", "B", "B", "B", "B", "B", "B", "B", "B", "B", "B", "Sc", "Sc", "Sc", "Sc", "Sc", "Sc", "Sc", "Sc", "Sc", "B", "B", "B", "B", "B", "B", "B", "B", "B", "B", "B", "B", "B", "B", "B", "B", "B", "B", "Sc", "Sc", "Sc", "Sc", "Sc", "Sc", "Sc", "Sc", "Sc", "B", "B", "B", "B", "B", "B", "B", "B", "B", "B", "B", "B", "B", "B", "B", "B", "B", "B", "Sc", "Sc", "Sc", "Sc", "Sc", "Sc", "Sc", "Sc", "Sc"], "cartesian_positions_angstrom": [[-8.445, 11.087, -15.322], [-3.527, 4.889, -15.323], [0.45, 2.198, -15.318], [-0.415, 5.774, -15.318], [-4.882, 3.529, -15.323], [-11.092, 8.444, -15.32], [-3.994, 6.64, -15.315], [-7.977, 9.337, -15.314], [1.798, 3.543, -15.313], [-2.647, 7.989, -15.307], [1.342, 5.315, -15.31], [-1.763, 4.429, -15.313], [-9.324, 7.987, -15.308], [-1.306, 2.657, -15.311], [-7.112, 5.756, -15.297], [-8.861, 6.219, -15.299], [-6.212, 8.877, -15.296], [-5.759, 7.101, -15.297], [-0.866, 0.844, -13.713], [-5.323, 5.304, -13.708], [-3.102, 3.125, -13.714], [-6.646, 10.673, -13.707], [-9.784, 9.775, -13.687], [-2.188, 6.201, -13.687], [-4.415, 8.392, -13.666], [-7.557, 7.587, -13.664], [0.016, 3.987, -13.673], [-3.989, 6.129, -11.32], [-8.009, 9.885, -11.318], [0.076, 2.082, -11.328], [-0.069, 5.914, -11.33], [-8.007, 5.998, -11.286], [-1.998, 1.999, -9.946], [-5.999, 6.017, -9.892], [-2.02, 6.018, -9.886], [-9.98, 9.989, -9.885], [-6.005, 9.991, -9.889], [2.02, 4.009, -8.505], [-2.016, 3.994, -8.506], [-5.988, 4.012, -8.48], [-10.016, 7.994, -8.479], [-6.002, 8.003, -8.467], [0.002, 4.001, -7.099], [-3.994, 8.007, -7.07], [-3.996, 3.996, -7.068], [-8.009, 8.0, -7.068], [4.0, 4.008, -7.067], [0.0, 2.008, -5.66], [-8.004, 6.003, -5.651], [-8.008, 10.006, -5.656], [0.0, 5.995, -5.661], [-3.998, 6.002, -5.656], [-6.004, 10.006, -4.245], [-2.001, 6.004, -4.245], [-6.004, 6.004, -4.245], [2.001, 2.001, -4.245], [-2.001, 2.001, -4.245], [-10.006, 8.005, -2.83], [-2.001, 8.005, -2.83], [-6.004, 8.005, -2.83], [2.001, 4.002, -2.83], [-2.001, 4.002, -2.83], [-4.002, 8.005, -1.415], [0.0, 4.002, -1.415], [-4.002, 4.002, -1.415], [-8.005, 8.005, -1.415], [4.002, 4.002, -1.415], [-8.005, 6.004, 0.0], [0.0, 6.004, 0.0], [-4.002, 6.004, 0.0], [-8.005, 10.006, 0.0], [0.0, 2.001, 0.0], [-2.001, 6.004, 1.415], [2.001, 2.001, 1.415], [-2.001, 2.001, 1.415], [-6.004, 6.004, 1.415], [-6.004, 10.006, 1.415], [-2.001, 8.005, 2.83], [2.001, 4.002, 2.83], [-2.001, 4.002, 2.83], [-6.004, 8.005, 2.83], [-10.006, 8.005, 2.83], [0.0, 4.002, 4.245], [-8.005, 8.005, 4.245], [4.002, 4.002, 4.245], [-4.002, 4.002, 4.245], [-4.002, 8.005, 4.245], [0.001, 5.999, 5.659], [-8.012, 10.006, 5.663], [0.007, 2.001, 5.664], [-4.002, 6.003, 5.653], [-8.007, 6.007, 5.658], [-6.01, 10.009, 7.073], [-1.996, 1.996, 7.073], [-6.0, 6.008, 7.072], [-2.005, 5.996, 7.074], [2.001, 2.001, 7.103], [-6.003, 4.002, 8.474], [-5.993, 8.015, 8.486], [-2.012, 3.988, 8.489], [-10.013, 7.988, 8.513], [2.01, 4.018, 8.514], [-7.989, 7.98, 9.894], [-0.015, 4.024, 9.895], [-3.988, 8.008, 9.898], [-4.017, 3.999, 9.902], [-12.005, 8.003, 9.957], [-3.998, 6.007, 11.302], [-8.084, 9.931, 11.343], [0.089, 2.073, 11.345], [-7.887, 6.009, 11.332], [-0.127, 5.992, 11.336], [-9.986, 9.983, 13.696], [-2.385, 6.412, 13.687], [-5.577, 5.551, 13.69], [-0.191, 4.186, 13.709], [-7.768, 7.779, 13.712], [-4.658, 8.644, 13.729], [-6.844, 10.867, 13.734], [-3.297, 3.316, 13.731], [-1.112, 1.095, 13.737], [-5.093, 3.753, 15.32], [-2.866, 8.209, 15.321], [-3.748, 5.106, 15.321], [-11.312, 8.659, 15.336], [-4.212, 6.856, 15.32], [-1.981, 4.645, 15.328], [-9.541, 8.203, 15.335], [-8.655, 11.308, 15.333], [1.582, 3.759, 15.335], [-5.978, 7.318, 15.329], [-1.522, 2.875, 15.343], [-0.63, 5.99, 15.336], [0.235, 2.412, 15.341], [-7.33, 5.972, 15.338], [-6.436, 9.087, 15.343], [-8.194, 9.55, 15.34], [-9.08, 6.438, 15.345], [1.122, 5.523, 15.346], [-1.093, 1.083, 17.12], [-9.983, 9.982, 17.127], [-3.309, 3.318, 17.115], [-0.2, 4.202, 17.121], [-5.538, 5.532, 17.116], [-2.422, 6.429, 17.116], [-7.757, 7.761, 17.121], [-4.649, 8.644, 17.116], [-6.866, 10.877, 17.121], [-8.66, 11.303, 18.862], [-9.548, 8.19, 18.862], [1.121, 5.523, 18.863], [0.231, 2.408, 18.866], [-5.102, 3.744, 18.857], [-1.99, 4.634, 18.858], [-7.328, 5.967, 18.865], [-4.214, 6.856, 18.86], [-6.438, 9.08, 18.862], [-11.305, 8.664, 18.863], [-8.19, 9.553, 18.867], [-1.52, 2.882, 18.861], [1.591, 3.771, 18.862], [-3.745, 5.107, 18.86], [-0.63, 5.996, 18.863], [-5.968, 7.328, 18.859], [-2.856, 8.218, 18.857], [-9.078, 6.439, 18.864], [-1.09, 1.086, 20.617], [-9.982, 9.982, 20.618], [-3.311, 3.316, 20.616], [-0.2, 4.203, 20.617], [-5.536, 5.535, 20.617], [-2.423, 6.428, 20.615], [-7.757, 7.76, 20.619], [-4.647, 8.647, 20.618], [-6.868, 10.875, 20.618], [-8.66, 11.301, 22.373], [-9.549, 8.191, 22.376], [1.122, 5.524, 22.371], [0.232, 2.408, 22.367], [-5.103, 3.743, 22.373], [-1.99, 4.635, 22.371], [-7.328, 5.967, 22.374], [-4.214, 6.855, 22.37], [-6.437, 9.081, 22.376], [-11.304, 8.664, 22.374], [-8.19, 9.554, 22.371], [-1.52, 2.882, 22.37], [1.592, 3.771, 22.372], [-3.745, 5.109, 22.371], [-0.63, 5.997, 22.366], [-5.967, 7.328, 22.376], [-2.856, 8.219, 22.375], [-9.079, 6.44, 22.373], [-1.094, 1.085, 24.112], [-9.983, 9.983, 24.111], [-3.306, 3.318, 24.111], [-0.2, 4.202, 24.105], [-5.541, 5.534, 24.116], [-2.421, 6.427, 24.11], [-7.754, 7.761, 24.116], [-4.65, 8.648, 24.115], [-6.863, 10.876, 24.117]]}}], "notes_on_the_results": {"notes": ["in cell 1 the two interfaces together are rich in the semiconductor's anions, as the search could choose among a face's endings and add atoms; a real contact with fewer to draw on could have another barrier", "the search could add or remove atoms at the chemical potentials given, as if from a reservoir, and the interface energy includes what that gained; had the two crystals been their only source, with pure elements left over, the same cells would give 2.23 J/m², or less if those elements reacted in turn"]}, "run_times": ["structure search with the learned potential PET-MAD, 8 runs (197 to 255 atoms): 810 to 1,850 s each on 16 vCPUs (AMD EPYC).", "r²SCAN relaxation in our DFT code (202 atoms): 155 s on 16 vCPUs (AMD EPYC).", "r²SCAN single point in our DFT code (202 atoms): 1,440 s on 16 vCPUs (AMD EPYC)."]}